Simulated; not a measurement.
{"material": "amorphous Ba₀.₉Hf₀.₁O₁.₁ on InAlAs₂", "family": "amorphous insulators on silicon, germanium and other cubic channels", "design": {"channel": "InAlAs2", "host": "Ba", "guest": "Hf", "share": 0.1, "nitrogen": 0}, "what": "one cell of amorphous Ba₀.₉Hf₀.₁O₁.₁", "formula": "Ba39Hf4O47", "method": "Quenched from the melt with the learned potential PET-MAD, which also gave the vibrations, and relaxed with its cell in r²SCAN (our DFT code). The gap with vibrations is from one snapshot, so its difference from the gap at rest is noisy. A gap is at Γ. It passes over one filled level for every 20 anions, and up to as many empty ones that are spread over fewer than ten atoms. Our DFT code is version 0.2.0, and VASP is version 6.6.1, in our patched build r10. PET-MAD gives forces in two ways, as the gradient of its energy and by a quicker direct prediction, which needn't agree with it. This cell was quenched with the gradient, and the glasses in the method's own check against measurements with the direct forces. The optical permittivity is from r²SCAN in VASP.", "check_against_measurements": {"summary": "This method failed its check, against internal photoemission from one group on 12 channels and photoemission from seven groups on silicon. Between channels, a change in the insulator's conduction edge over the channel's valence edge was 0.68 eV off (root mean square), where 0.5 was allowed and predicting no change gives 0.70. A change of insulator was 0.69 eV off for electrons, against 0.64, and 0.87 for holes, against 0.92. Without silica, both were about twice as far off as predicting no change. Against internal photoemission, the conduction edges of insulators other than silica lay 0.5 eV too low on silicon, on average, and 0.5 eV too high on germanium. Barriers for holes were 0.7 eV too high on average, and Al₂O₃'s and HfO₂'s on silicon 0.9 to 2.3 eV too high. Nine of the alloy channels weren't compared, SiGe among them. The channel's gap, which the barrier for electrons subtracts, is unchecked, as are the density, the permittivity and the bonds.", "properties": {}}, "caveats": ["By our own rule, a cell is partly crystallised if its cations' strongest Bragg peak is over half a perfect crystal's. Glassy ones have 0.15 to 0.4 of it, and some lie between.", "The hybrid's gaps of these glasses can miss those of real films by about 2 eV either way. Silica's is 9.9 eV against a measured 8.9 (Afanas'ev and Stesmans, 2000)."], "quench_ps": 14.1, "partly_crystallised": false, "density_g_cm3": 5.566, "optical_permittivity_zz": 3.634, "gap_ev": {"r2scan": 2.636, "hse06": 3.52, "dielectric_dependent_pbe0": 4.443, "dielectric_dependent_pbe0_with_vibrations": 4.158}, "cations": {"Ba": {"anions_around": 4.974, "median_bond_angstrom": 2.663}, "Hf": {"anions_around": 4.5, "median_bond_angstrom": 1.961}}, "largest_force_left_ev_angstrom": 0.043, "structure_from_learned_potential": {"lattice_angstrom": [[12.701, 0.0, 0.0], [0.0, 12.701, 0.0], [0.0, 0.0, 12.701]], "sites_fractional": [["Ba", 0.0611, 0.234, 0.5204], ["Ba", 0.3527, 0.4981, 0.0909], ["O", 0.2277, 0.6245, 0.9877], ["O", 0.7757, 0.8795, 0.8564], ["Ba", 0.3651, 0.1736, 0.0599], ["Hf", 0.1148, 0.5003, 0.3321], ["Ba", 0.4316, 0.8532, 0.101], ["O", 0.6475, 0.8272, 0.162], ["Ba", 0.6185, 0.0049, 0.8219], ["Ba", 0.3449, 0.0148, 0.3376], ["O", 0.1986, 0.082, 0.4893], ["O", 0.7412, 0.6048, 0.259], ["Ba", 0.1047, 0.294, 0.1337], ["Ba", 0.8888, 0.5024, 0.0704], ["O", 0.2392, 0.5604, 0.2645], ["O", 0.8634, 0.5886, 0.6233], ["O", 0.4272, 0.363, 0.6338], ["Ba", 0.8663, 0.1913, 0.2912], ["O", 0.7342, 0.6282, 0.0179], ["O", 0.2333, 0.8581, 0.2427], ["Ba", 0.623, 0.4303, 0.2633], ["O", 0.939, 0.094, 0.4475], ["O", 0.4142, 0.0579, 0.7559], ["O", 0.2011, 0.6015, 0.7295], ["O", 0.7363, 0.7996, 0.4147], ["O", 0.9749, 0.3452, 0.9466], ["O", 0.2625, 0.873, 0.742], ["O", 0.4386, 0.4972, 0.8737], ["Ba", 0.8424, 0.2073, 0.9999], ["O", 0.9906, 0.0705, 0.7144], ["Ba", 0.5882, 0.2765, 0.5178], ["Ba", 0.6022, 0.1815, 0.1882], ["Ba", 0.7612, 0.8165, 0.6058], ["Ba", 0.1294, 0.4841, 0.8858], ["O", 0.8042, 0.0975, 0.8315], ["Ba", 0.3288, 0.2923, 0.3243], ["O", 0.4699, 0.029, 0.1781], ["O", 0.988, 0.144, 0.1209], ["O", 0.7069, 0.4785, 0.8065], ["Ba", 0.2587, 0.7416, 0.397], ["O", 0.9549, 0.8431, 0.7234], ["Ba", 0.6133, 0.4621, 0.9708], ["Ba", 0.1148, 0.9489, 0.6162], ["O", 0.7358, 0.3507, 0.0992], ["O", 0.5273, 0.6073, 0.1422], ["O", 0.6555, 0.9853, 0.6233], ["Ba", 0.1018, 0.7767, 0.8691], ["Ba", 0.4722, 0.8886, 0.6119], ["O", 0.6238, 0.4792, 0.4754], ["O", 0.5789, 0.7207, 0.6198], ["O", 0.1866, 0.3056, 0.7054], ["O", 0.4373, 0.8397, 0.4234], ["O", 0.8674, 0.318, 0.5812], ["Ba", 0.353, 0.6787, 0.8455], ["O", 0.4594, 0.8963, 0.9076], ["Ba", 0.0922, 0.1921, 0.846], ["Hf", 0.3259, 0.9615, 0.8549], ["O", 0.2492, 0.8692, 0.9738], ["Ba", 0.253, 0.4641, 0.6036], ["Ba", 0.6427, 0.9474, 0.3268], ["Ba", 0.5684, 0.5243, 0.6738], ["Ba", 0.8316, 0.9184, 0.0828], ["O", 0.9717, 0.612, 0.9085], ["O", 0.2397, 0.1551, 0.1995], ["Ba", 0.9026, 0.7235, 0.3343], ["O", 0.4427, 0.177, 0.4312], ["O", 0.7576, 0.0575, 0.2017], ["Hf", 0.9026, 0.9688, 0.8143], ["Ba", 0.8787, 0.421, 0.7526], ["O", 0.9918, 0.9543, 0.9369], ["Ba", 0.1337, 0.9994, 0.0807], ["O", 0.2473, 0.3404, 0.995], ["Ba", 0.8217, 0.4722, 0.4704], ["O", 0.4538, 0.3343, 0.1765], ["O", 0.0765, 0.8151, 0.462], ["O", 0.9982, 0.5481, 0.2434], ["O", 0.2463, 0.0868, 0.9172], ["Ba", 0.136, 0.7167, 0.1386], ["Ba", 0.5784, 0.6793, 0.4202], ["Ba", 0.8207, 0.1229, 0.6075], ["Ba", 0.8045, 0.68, 0.8349], ["O", 0.1216, 0.3468, 0.3496], ["Ba", 0.3681, 0.3224, 0.8246], ["Hf", 0.6639, 0.6755, 0.1458], ["O", 0.1156, 0.5598, 0.4717], ["O", 0.6884, 0.2615, 0.3506], ["Ba", 0.0565, 0.9716, 0.3418], ["Ba", 0.3391, 0.1661, 0.6069], ["O", 0.9731, 0.8392, 0.1947], ["Ba", 0.0382, 0.6758, 0.6167]]}, "structure_after_r2scan": {"lattice_angstrom": [[12.542, -0.314, 0.088], [-0.314, 12.679, -0.027], [0.088, -0.027, 12.807]], "sites_fractional": [["Ba", 0.0852, 0.2311, 0.5395], ["Ba", 0.3425, 0.4966, 0.1037], ["O", 0.2521, 0.634, 0.9911], ["O", 0.7744, 0.8726, 0.824], ["Ba", 0.3664, 0.1849, 0.0634], ["Hf", 0.1043, 0.4901, 0.3452], ["Ba", 0.4199, 0.8448, 0.0759], ["O", 0.6563, 0.8358, 0.1687], ["Ba", 0.624, 0.0102, 0.825], ["Ba", 0.3527, 0.9978, 0.3147], ["O", 0.2196, 0.1033, 0.4799], ["O", 0.7275, 0.6138, 0.2598], ["Ba", 0.1057, 0.2844, 0.1368], ["Ba", 0.8774, 0.5033, 0.0929], ["O", 0.2021, 0.552, 0.2409], ["O", 0.874, 0.5761, 0.6196], ["O", 0.3974, 0.3135, 0.6036], ["Ba", 0.8786, 0.1993, 0.3063], ["O", 0.7354, 0.6337, 0.0233], ["O", 0.2521, 0.8432, 0.2099], ["Ba", 0.6074, 0.4336, 0.2542], ["O", 0.9544, 0.0967, 0.4591], ["O", 0.4396, 0.1108, 0.8024], ["O", 0.1995, 0.629, 0.7343], ["O", 0.737, 0.7983, 0.433], ["O", 0.9726, 0.3529, 0.9796], ["O", 0.2822, 0.947, 0.7061], ["O", 0.4384, 0.4872, 0.8226], ["Ba", 0.8272, 0.2172, 0.0124], ["O", 0.9924, 0.0711, 0.7106], ["Ba", 0.601, 0.2802, 0.5051], ["Ba", 0.5941, 0.1744, 0.2136], ["Ba", 0.7539, 0.7975, 0.6254], ["Ba", 0.1295, 0.4854, 0.8975], ["O", 0.8246, 0.0935, 0.8516], ["Ba", 0.3185, 0.2664, 0.3506], ["O", 0.4585, 0.0276, 0.1485], ["O", 0.975, 0.1321, 0.1211], ["O", 0.7224, 0.497, 0.8171], ["Ba", 0.2577, 0.736, 0.376], ["O", 0.9715, 0.8391, 0.72], ["Ba", 0.6013, 0.4729, 0.9627], ["Ba", 0.1094, 0.9559, 0.5999], ["O", 0.7101, 0.3624, 0.0864], ["O", 0.5186, 0.6162, 0.1321], ["O", 0.6417, 0.9781, 0.6253], ["Ba", 0.1147, 0.7759, 0.8605], ["Ba", 0.4678, 0.8595, 0.6213], ["O", 0.6079, 0.4799, 0.4653], ["O", 0.5658, 0.6945, 0.6227], ["O", 0.1456, 0.3365, 0.726], ["O", 0.4354, 0.8326, 0.424], ["O", 0.7965, 0.3095, 0.5933], ["Ba", 0.3718, 0.6754, 0.8396], ["O", 0.4569, 0.8888, 0.8592], ["Ba", 0.0723, 0.1943, 0.8583], ["Hf", 0.3336, 0.9886, 0.8447], ["O", 0.2575, 0.8861, 0.9514], ["Ba", 0.2683, 0.4703, 0.627], ["Ba", 0.6384, 0.9397, 0.3486], ["Ba", 0.5824, 0.5061, 0.6726], ["Ba", 0.8403, 0.9459, 0.0988], ["O", 0.9932, 0.6276, 0.9615], ["O", 0.2314, 0.1386, 0.2064], ["Ba", 0.8993, 0.7382, 0.3377], ["O", 0.4849, 0.1467, 0.3926], ["O", 0.7528, 0.0659, 0.235], ["Hf", 0.9103, 0.962, 0.812], ["Ba", 0.8759, 0.4147, 0.7373], ["O", 0.9921, 0.9357, 0.9347], ["Ba", 0.1388, 0.9917, 0.0719], ["O", 0.2439, 0.3457, 0.9958], ["Ba", 0.8111, 0.469, 0.4538], ["O", 0.4317, 0.3325, 0.1978], ["O", 0.0854, 0.8166, 0.4448], ["O", 0.9651, 0.5364, 0.3041], ["O", 0.2399, 0.1033, 0.9123], ["Ba", 0.1204, 0.7057, 0.1248], ["Ba", 0.5745, 0.6713, 0.4203], ["Ba", 0.8165, 0.112, 0.6096], ["Ba", 0.8318, 0.6778, 0.8556], ["O", 0.1054, 0.3356, 0.3518], ["Ba", 0.3484, 0.2958, 0.8119], ["Hf", 0.66, 0.6851, 0.1454], ["O", 0.157, 0.5496, 0.4762], ["O", 0.7165, 0.2991, 0.3452], ["Ba", 0.068, 0.9923, 0.3313], ["Ba", 0.3889, 0.1184, 0.5885], ["O", 0.9781, 0.8583, 0.1996], ["Ba", 0.0482, 0.674, 0.6005]]}, "run_times": ["r²SCAN and HSE06 on the channel's crystal in our DFT code (8 atoms): 322 s on 16 vCPUs (Intel Xeon).", "melt and quench of the insulator on the channel with PET-MAD, 10 runs (224 atoms): 438 to 1,034 s each on 16 vCPUs (AMD EPYC, Intel Xeon).", "r²SCAN relaxation of the stack in our DFT code, 10 runs (224 atoms): 404 to 676 s each on 16 vCPUs (AMD EPYC, Intel Xeon).", "melt, quench and vibrations of the glass with PET-MAD, on its energy's gradient, 6 runs (90 atoms): 2,021 to 2,104 s each on 4 vCPUs (AMD EPYC).", "r²SCAN relaxation of the glass in our DFT code, 6 runs (90 atoms): 388 to 1,434 s each on 16 vCPUs (Intel Xeon).", "levels of the glass in our DFT code, once with HSE06 and twice with dielectric-dependent PBE0, 6 runs (90 atoms): 337 to 1,194 s each on 16 vCPUs (AMD EPYC, Intel Xeon)."]}